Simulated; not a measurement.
{"material": "amorphous Ta₇₁Zr₁₇Hf₁₂ oxide", "family": "amorphous high-κ oxides", "design": {"base": "Ta", "second": "Zr", "second_percent": 17, "third": "Hf", "third_percent": 12, "fourth": null, "fourth_percent": 0, "nitrogen": 0}, "nominal_atomic_percent": {"Hf": 3.58, "O": 70.19, "Ta": 21.16, "Zr": 5.07}, "method": "One cell of this glass, which learned potentials quenched from the melt and DFT then relaxed. One cell's values scatter about the glass's. Springs kept the hot anions from pairing. So fast a quench leaves more disorder than a real glass has, and the composition may really crystallise or unmix. VASP then calculated the cells in r²SCAN+rVV10 at one k-point, without spin. A cell counts as relaxed if no force is over 0.15 eV/Å. A learned potential proposes how the ions follow a strain or a field, and directions in which it slides are pinned. That can leave one cell's modulus a fifth too high. The moduli are Voigt's averages, an upper bound. Neighbours are counted within 1.32 times the cation's usual distance to its three nearest anions, and their means are over the cations. The mean bond length averages each kind of bond's median. The formation energy is from the elements' crystals and molecules, whose runs had their own cutoff and k-meshes, with no correction. The electrons' responses are plain r²SCAN's. The spectrum is of independent electrons on a finer mesh, with the empty bands raised by HSE06's shift. Tauc's line is fitted where α is 30,000 to 200,000 per cm, and no gap is given where it ends well below the cells' lowest transitions. The index is at 633 nm, from ε∞ in a finite field, with that spectrum's dispersion.", "check_against_measurements": {"summary": "Against measurements on dense films and bulk glasses of oxides and oxynitrides, this method's mean error, and its root-mean-square error in a change, were: density 1% low and 5% (45 cases); Young's modulus 18% low and 21% (29 cases); index 1% high and 3% (34 cases); dielectric constant κ 3% low and 37% (76 cases); Tauc gap 13% low and 23% (31 cases, and 1 with no value). Over amorphous materials of all sorts, they were 1% high and 2% for 50 bond lengths, and 1% high and 13% for 53 coordination numbers. No formation energy or thermal conductivity was compared.", "properties": {"density": {"bar": "met", "least_change_taken_as_resolved": "12%"}, "Young's modulus": {"bar": "missed, with an error in a change of 21% (23% among films), against a bar of 11% and 64% for predicting no change", "least_change_taken_as_resolved": "26%"}, "refractive index": {"bar": "missed, with an error in a change of 4.1% among films, against a bar of 3.5% and 19% for predicting no change", "least_change_taken_as_resolved": "7%"}, "dielectric constant κ": {"bar": "missed, with an error in a change of 37% (45% among films), against a bar of 15% and 90% for predicting no change", "least_change_taken_as_resolved": "57%"}, "Tauc gap": {"bar": "missed, with an error in a change of 23%, against a bar of 9% and 39% for predicting no change", "least_change_taken_as_resolved": "26%"}, "mean bond length": {"bar": "missed, with an error in a change of 2.7% among films, against a bar of 2% and 22% for predicting no change", "least_change_taken_as_resolved": "4%"}, "mean coordination number": {"bar": "missed, with an error in a change of 13% (15% among films), against a bar of 10% and 69% for predicting no change", "least_change_taken_as_resolved": "17%"}}}, "atoms_in_the_cell": {"Hf": 3, "O": 71, "Ta": 22, "Zr": 5}, "density_g_per_cm3": 7.724, "youngs_modulus_gpa": 109.745, "mean_coordination": 6.0, "mean_bond_length_angstrom": 2.011, "formation_energy_ev_per_atom": -3.187, "static_dielectric_constant": 19.761, "refractive_index": 2.156, "tauc_gap_ev": 4.624, "bulk_modulus_gpa": 86.547, "shear_modulus_gpa": 42.581, "electronic_dielectric_constant": 4.461, "hse06_gap_between_levels_at_gamma_ev": 4.582, "failures": [], "structure_from_the_learned_potential": {"cubic_cell_side_angstrom": 10.999, "positions_angstrom": {"Hf": [[10.22, 1.982, 0.539], [2.926, 2.412, 0.257], [9.882, 9.898, 3.248]], "O": [[9.335, 4.82, 4.52], [3.97, 6.097, 7.225], [9.283, 6.801, 6.779], [6.876, 2.267, 1.956], [0.644, 9.432, 10.092], [5.482, 3.608, 6.202], [2.615, 9.779, 1.091], [9.801, 9.012, 1.411], [9.705, 3.518, 2.009], [7.297, 4.297, 0.631], [1.834, 7.96, 3.395], [3.398, 5.894, 10.138], [6.417, 0.385, 5.572], [1.213, 1.945, 1.511], [0.823, 10.449, 3.524], [7.034, 5.357, 2.885], [10.957, 3.83, 10.895], [4.607, 8.616, 2.925], [6.827, 0.576, 10.389], [10.655, 2.049, 4.441], [3.922, 1.214, 6.465], [6.082, 10.836, 2.463], [3.819, 6.126, 2.635], [5.035, 4.34, 8.91], [4.484, 9.392, 6.016], [9.404, 6.036, 1.167], [0.451, 8.285, 7.56], [2.322, 2.067, 4.324], [10.522, 1.958, 9.263], [4.912, 9.663, 0.093], [6.687, 6.155, 7.345], [8.213, 10.798, 4.141], [9.904, 7.66, 9.451], [4.696, 1.9, 10.225], [10.079, 0.726, 2.208], [0.845, 6.614, 0.04], [4.393, 10.553, 8.729], [8.433, 2.331, 10.76], [2.274, 4.319, 1.064], [6.96, 2.764, 8.915], [8.741, 1.411, 6.801], [9.549, 0.138, 10.554], [1.227, 0.506, 7.611], [0.158, 3.132, 6.993], [10.075, 10.121, 5.491], [2.642, 8.291, 9.172], [9.72, 7.923, 3.998], [7.889, 2.631, 4.218], [0.833, 6.224, 5.385], [4.78, 3.707, 0.76], [7.874, 9.092, 9.952], [5.951, 8.425, 8.368], [7.602, 8.853, 6.497], [3.217, 4.594, 4.64], [1.452, 5.805, 8.358], [7.227, 7.755, 1.938], [5.061, 2.1, 4.113], [2.049, 0.984, 10.034], [3.472, 7.332, 5.128], [0.881, 5.434, 2.857], [6.854, 10.982, 7.948], [5.551, 6.372, 0.885], [6.094, 7.074, 4.714], [2.838, 3.43, 7.075], [7.57, 6.407, 9.866], [2.235, 3.405, 9.474], [3.846, 1.169, 1.542], [9.48, 10.307, 7.936], [8.287, 4.021, 7.08], [3.472, 10.682, 3.705], [1.743, 9.678, 5.824]], "Ta": [[3.237, 4.881, 8.417], [5.726, 7.109, 2.887], [3.7, 2.913, 5.345], [5.047, 10.91, 6.95], [4.213, 10.407, 1.951], [6.487, 4.241, 7.589], [1.01, 7.38, 9.221], [7.966, 3.762, 2.636], [0.232, 10.007, 7.005], [7.553, 6.19, 0.68], [1.108, 2.273, 8.346], [8.212, 10.57, 6.168], [3.883, 5.326, 0.828], [0.877, 1.313, 3.293], [6.598, 1.147, 3.668], [6.119, 9.905, 9.674], [2.22, 6.122, 4.03], [6.324, 2.553, 10.8], [9.986, 6.485, 5.117], [2.854, 9.076, 4.493], [9.812, 9.294, 10.606], [0.152, 5.211, 1.068]], "Zr": [[2.708, 10.07, 10.158], [5.225, 7.428, 6.495], [8.493, 1.199, 8.987], [8.048, 7.571, 8.248], [9.501, 3.076, 5.797]]}}, "structure_relaxed_by_dft": {"cubic_cell_side_angstrom": 10.951, "positions_angstrom": {"Hf": [[10.207, 1.955, 0.528], [2.917, 2.437, 0.281], [9.856, 9.835, 3.228]], "O": [[9.224, 4.766, 4.398], [3.944, 6.083, 7.184], [9.216, 6.723, 6.71], [6.884, 2.28, 1.974], [0.618, 9.434, 9.931], [5.472, 3.603, 6.196], [2.575, 9.767, 1.052], [9.828, 8.947, 1.392], [9.712, 3.494, 1.993], [7.286, 4.293, 0.659], [1.79, 7.905, 3.344], [3.356, 5.912, 10.077], [6.393, 0.386, 5.545], [1.228, 1.968, 1.537], [0.846, 10.345, 3.551], [6.94, 5.364, 2.872], [10.939, 3.794, 10.813], [4.549, 8.615, 2.958], [6.791, 0.573, 10.368], [10.61, 1.994, 4.427], [3.909, 1.229, 6.458], [6.064, 10.783, 2.417], [3.81, 6.129, 2.627], [5.028, 4.344, 8.897], [4.456, 9.383, 5.957], [9.352, 5.991, 1.206], [0.409, 8.17, 7.477], [2.31, 2.072, 4.345], [10.46, 1.933, 9.201], [4.888, 9.576, 0.12], [6.644, 6.148, 7.299], [8.18, 10.738, 4.105], [9.855, 7.594, 9.4], [4.684, 1.902, 10.186], [10.084, 0.686, 2.194], [0.817, 6.601, 0.049], [4.366, 10.515, 8.715], [8.406, 2.328, 10.741], [2.255, 4.334, 1.061], [6.948, 2.763, 8.895], [8.715, 1.393, 6.771], [9.486, 0.134, 10.532], [1.249, 0.489, 7.608], [0.159, 3.104, 6.948], [10.04, 10.071, 5.486], [2.619, 8.256, 9.087], [9.676, 7.877, 3.971], [7.872, 2.599, 4.198], [0.809, 6.146, 5.382], [4.769, 3.726, 0.761], [7.828, 9.022, 9.931], [5.911, 8.398, 8.324], [7.557, 8.796, 6.449], [3.25, 4.584, 4.616], [1.412, 5.729, 8.307], [7.195, 7.763, 1.926], [5.051, 2.086, 4.101], [1.995, 1.017, 10.034], [3.41, 7.318, 5.11], [0.854, 5.376, 2.878], [6.828, 10.933, 7.926], [5.528, 6.401, 0.842], [6.07, 7.069, 4.702], [2.808, 3.413, 7.054], [7.544, 6.312, 9.782], [2.262, 3.394, 9.45], [3.858, 1.198, 1.55], [9.417, 10.227, 7.934], [8.283, 4.024, 7.06], [3.401, 10.688, 3.659], [1.75, 9.621, 5.853]], "Ta": [[3.222, 4.859, 8.374], [5.695, 7.1, 2.878], [3.722, 2.9, 5.322], [5.032, 10.869, 6.925], [4.19, 10.371, 1.927], [6.477, 4.245, 7.582], [0.992, 7.315, 9.155], [7.99, 3.811, 2.665], [0.232, 9.93, 7.011], [7.525, 6.19, 0.663], [1.133, 2.265, 8.31], [8.175, 10.515, 6.142], [3.874, 5.35, 0.815], [0.91, 1.275, 3.298], [6.6, 1.131, 3.633], [6.081, 9.854, 9.657], [2.207, 6.095, 4.037], [6.315, 2.554, 10.797], [9.923, 6.416, 5.052], [2.79, 9.067, 4.436], [9.763, 9.242, 10.541], [0.171, 5.159, 1.069]], "Zr": [[2.667, 10.042, 10.065], [5.177, 7.429, 6.46], [8.459, 1.206, 8.962], [8.015, 7.529, 8.191], [9.455, 3.037, 5.773]]}}, "run_times": ["melt and quench on the learned potential PET-MAD-S 1.6 (with VASP's single points, to correct its pressure), 6 runs (97 to 104 atoms): 7,188 to 8,167 s each on 4 vCPUs (AMD EPYC).", "r²SCAN+rVV10 relaxation in VASP, 6 runs (97 to 104 atoms): 463 to 1,529 s each on 16 vCPUs (AMD EPYC, Intel Xeon).", "r²SCAN response to a field in VASP, 4 runs (97 to 104 atoms): 1,537 to 3,629 s each on 16 vCPUs (AMD EPYC, Intel Xeon).", "r²SCAN+rVV10 force constants in VASP, 4 runs (97 to 104 atoms): 572 to 1,740 s each on 16 vCPUs (AMD EPYC).", "r²SCAN+rVV10 elastic constants in VASP, 6 runs (97 to 104 atoms): 1,042 to 1,625 s each on 16 vCPUs (AMD EPYC).", "HSE06 levels in VASP, 4 runs (97 to 104 atoms): 313 to 754 s each on 16 vCPUs (AMD EPYC).", "r²SCAN optical spectrum in VASP, 4 runs (97 to 104 atoms): 619 to 1,397 s each on 16 vCPUs (AMD EPYC).", "r²SCAN response to a field in VASP (again, by damped steps, as the Born charges had missed their sum rule) (97 atoms): 3,913 s on 16 vCPUs (AMD EPYC)."]}